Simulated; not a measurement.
{"formula": "Ca2NiC4", "space_group": "Ibam", "property": "refractive index and optical absorption", "method": {"name": "r²SCAN by independent particles, moved to HSE06's gap, without excitons, local fields, phonons or spin–orbit coupling", "program": "dft"}, "notes": ["Coordinates of k are in the reciprocal axes of the conventional cell.", "The remaining notes are on the crystal's structure and ground state.", "In an intermetallic compound, boride, carbide or silicide of a transition metal, the gap in r²SCAN can be too wide as well as too narrow."], "caution": "Some of these results are doubtful; see the notes after them.", "structure": {"cell": {"a": 7.422, "b": 10.429, "c": 5.068}, "sites": [["Ca", "8j", 0.1736, 0.3575, 0], ["Ni", "4a", 0, 0, 0.25], ["C", "8j", 0.1684, 0.6293, 0], ["C", "8j", 0.17, 0.0859, 0]], "relaxed_in": "r²SCAN", "starting_structure": "a calculated one from the Alexandria database"}, "values": {"refractive_index_at_589_nm": null, "onset_of_direct_absorption_at_1_per_μm_eV": null}, "ground_state": {"method": "r²SCAN", "program": "dft", "energy_above_hull_meV_per_atom": 111, "magnetic_order": "none"}, "notes_on_the_results": {"notes": ["The unshifted direct gap is under 0.15 eV. The dipoles grow as one over that gap, and a shift doesn't shrink them, so the absorption near the edge can be far too high. So none of the figures in these notes is given as a value.", "Optical spectrum by independent particles, in the DFT code with r²SCAN, without excitons, local fields, phonons or spin–orbit coupling. Every transition is moved up by 0.53 eV, which makes the least direct gap 0.67 eV, as in HSE06. The band gap in HSE06 is 0.64 eV, and without phonons nothing is absorbed between the two.", "The transition across r²SCAN's least direct gap, at a point near k = (0.36, 0.05, 0.53), is weak: its Kane energy 2|p|²/m is 0.45 eV, as a mean over polarisations (0.01 along a, 0.00 along b and 1.3 along c). No transition at that point up to 3.0 eV higher has a mean Kane energy of 1 eV. But absorption is strong just above that gap, from transitions at other k-points, so this one doesn't describe the edge, which is given no Kane energy.", "Averaged over polarisations, absorption reaches 1 per μm (10⁴ cm⁻¹) at 0.67 eV, which is 0.03 eV above the band gap of 0.64 eV, and 10 per μm at 0.68 eV. At 589 nm (2.10 eV) it is 26 per μm.", "The polarisations' onsets lie close together: their spread, from where one reaches 1 per μm to where all do, is 0.02 eV.", "Up to 8 eV, the mean ε₂, smoothed by 0.1 eV, has peaks of 40 at 0.8 eV and 9.8 at 2.4 eV.", "With the ions held, the mean permittivity is 20.87 in the static limit, for a long-wave index of 4.57 and a birefringence of 3.469. At 589 nm the mean refractive index is 2.76 (4.04 along a, 2.90 along b and 0.27 along c), with a birefringence of 3.761. That photon's energy lies above the direct gap, so the index there is the real part of a complex one, and can change fast with the wavelength. The mean index doesn't rise from 656 nm to 486, where it is 3.23 and 2.50, so it has no Abbe number.", "Sunlight (AM1.5G) offers 61.1 mA/cm² above the band gap of 0.64 eV, of which a film 500 nm thick on a mirror, with no reflection at its front, absorbs 61.1. With only the radiative loss of a perfect absorber with that gap, the film's efficiency would be 20.7%.", "The shift exceeds the gap that it corrects, so the strength of the absorption near the edge is uncertain."], "on_the_method": {"known_error": "Our tests don't cover a spectrum that fails its checks."}}, "run_times": {"this_property": ["HSE06 single point with band energies, 2 runs (14 atoms, 108 k-points): 42 s (bands at 7 k-points) and 57 s (bands at 20 k-points) on 16 vCPUs (Intel Xeon).", "r²SCAN single point with independent-particle optics (14 atoms, 192 k-points, 96-point k-mesh for the optics, 127 bands, k·p interpolation between the k-points): 78 s on 4 vCPUs (Intel Xeon).", "r²SCAN single point with independent-particle optics (14 atoms, 192 k-points, 1 k-point for the optics, 47 empty bands): 33 s on 4 vCPUs (Intel Xeon).", "Together these used 34 vCPU-minutes."]}}